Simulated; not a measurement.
{"formula": "LiFe5O8", "space_group": "P4_332", "property": "lattice thermal conductivity", "of": {"temperature_K": 300}, "method": {"name": "the phonons' Boltzmann equation with three-phonon, four-phonon and isotope scattering but none by spins, and wave-like tunnelling between branches, on forces from r²SCAN+U", "program": "The DFT code, phono3py 4.13 and FourPhonon 1.3, with our own scripts for the force constants", "known_error": "In our test of r²SCAN near 300 K on 44 crystals that are bonded in three dimensions, it lay typically 13% above single crystals' measured values and 50% above polycrystals', and one in ten was off by a factor of 2. None of those was a metal or a magnet, or held hydrogen."}, "notes": ["The conductivity is a mean over directions, for the perfect lattice as it is at 0 K, whether or not that survives to this temperature.", "The force constants were fitted to the forces in 26 randomly displaced supercells, with Born charges found by perturbation theory with PBEsol+U, on the crystal as relaxed in that, with a U of 3.5 eV on Fe.", "The forces are those of the ferrimagnetic state that was calculated, at 0 K. Heat that the spins carry is left out, and so is their scattering of phonons. That scattering would lower the lattice's part, above all where the spins are disordered. In our test at 300 K, MnF₂, MnO and MnTe, and NiO and Fe₂O₃ with a U, came out at 0.7 to 1.4 times their measured conductivities, but Cr₂O₃ at 3.4 times.", "The strongest bonds set the cubic forces' share, which says little of a loosely held atom.", "The carriers' medians are weighted by the heat that each mode carries, and that of the free path needn't be the product of the other two. These medians follow whichever modes still carry the heat, so more scattering can raise them.", "Branches are counted from the lowest at each wavevector.", "The phonons' mesh has 125 wavevectors, and a listed mode's share of the heat is that of all its equivalent wavevectors together. The modes nearest Γ also stand for the longer waves that the mesh misses, so their shares, and those of the lowest frequencies, depend on the mesh.", "Tunnelling between branches is in the conductivity, and is left out of the shares of the heat and of the medians.", "The crystal is taken as perfectly ordered, and any mixing of its elements on one kind of site, as in a solid solution, would usually lower the conductivity, and greatly if their masses differ widely.", "An element's sites are numbered in the order in which the structure lists them.", "The heat capacity and the diffusivity too are the vibrations' alone.", "Wavevectors q are in the reciprocal axes of the conventional cell.", "The remaining notes are on the crystal's structure and ground state.", "In our tests on oxides, the gap in r²SCAN with a U missed measured ones by 0.5 eV on average, and was about as often too wide as too narrow.", "r²SCAN+U can choose the wrong magnetic order, or give one to a crystal that really has none."], "values": {"conductivity_W_per_m_K": 13, "isotopically_pure_conductivity_W_per_m_K": 13, "conductivity_in_100_nm_grains_W_per_m_K": 5.3, "frequency_below_which_heat_is_carried_in_100_nm_grains_cm-1": {"50%": 77, "90%": 155}, "percent_of_heat_by_the_lowest_three_branches_in_100_nm_grains": 72, "lattice_thermal_diffusivity_mm2_per_s": 4.4, "isochoric_heat_capacity_MJ_per_m3_K": 3.05, "heat_carriers": {"median_free_path_nm": 140, "median_speed_km_per_s": 4.2, "median_lifetime_ps": 31, "percent_of_heat_capacity_that_carries_half_the_heat": 0.3}, "frequency_below_which_heat_is_carried_cm-1": {"50%": 52, "90%": 105}, "percent_of_heat_by_frequency_cm-1": {"0 to 40": 34, "40 to 60": 20, "60 to 80": 18, "80 to 100": 13, "100 to 120": 7, "120 to 140": 3, "over 140": 4}, "percent_of_heat_by_branch": {"1": 28, "2": 42, "3": 18, "4": 3, "5": 1, "6": 1, "7 to 168": 7}, "modes_that_carry_the_most_heat": [{"branch": 1, "at": "q = (1/5, 0, 0)", "equivalent_wavevectors": 6, "frequency_cm-1": 35, "speed_km_per_s": 4.3, "lifetime_ps": 170, "percent_of_heat": 15.9}, {"branch": 2, "at": "q = (1/5, 0, 0)", "equivalent_wavevectors": 6, "frequency_cm-1": 35, "speed_km_per_s": 4.3, "lifetime_ps": 160, "percent_of_heat": 14.9}, {"branch": 2, "at": "q = (1/5, 1/5, 0)", "equivalent_wavevectors": 12, "frequency_cm-1": 49, "speed_km_per_s": 4.3, "lifetime_ps": 83, "percent_of_heat": 12.9}, {"branch": 3, "at": "q = (1/5, 1/5, 0)", "equivalent_wavevectors": 12, "frequency_cm-1": 85, "speed_km_per_s": 7.1, "lifetime_ps": 19, "percent_of_heat": 8.1}, {"branch": 2, "at": "q = (2/5, 1/5, 0)", "equivalent_wavevectors": 24, "frequency_cm-1": 76, "speed_km_per_s": 3.9, "lifetime_ps": 31, "percent_of_heat": 6.2}, {"branch": 3, "at": "q = (1/5, 0, 0)", "equivalent_wavevectors": 6, "frequency_cm-1": 57, "speed_km_per_s": 7.0, "lifetime_ps": 19, "percent_of_heat": 4.7}, {"branch": 1, "at": "q = (1/5, 1/5, 0)", "equivalent_wavevectors": 12, "frequency_cm-1": 38, "speed_km_per_s": 3.4, "lifetime_ps": 32, "percent_of_heat": 3.1}, {"branch": 2, "at": "q = (2/5, 1/5, 1/5)", "equivalent_wavevectors": 24, "frequency_cm-1": 76, "speed_km_per_s": 3.5, "lifetime_ps": 18, "percent_of_heat": 2.8}], "heat_capacity_weighted_anharmonic_linewidth_percent_of_frequency": 2.0, "cubic_forces_at_classical_thermal_displacements_percent_of_harmonic": 17, "four_phonon_percent_of_heat_carrying_phonons_scattering": 3, "tunnelling_percent_of_conductivity": 5}, "structure": {"cell": {"a": 8.344}, "sites": [["Li", "4a", 0.125, 0.125, 0.125], ["Fe", "8c", 0.4979, 0.4979, 0.4979], ["Fe", "12d", 0.125, 0.6325, 0.6175], ["O", "8c", 0.3655, 0.3655, 0.3655], ["O", "24e", 0.1166, 0.1176, 0.8723]], "relaxed_in": "r²SCAN+U (U = 2.5 eV on Fe)", "starting_structure": "a measured one from the Crystallography Open Database"}, "ground_state": {"method": "r²SCAN+U", "program": "dft", "energy_above_hull_meV_per_atom": 0, "magnetic_order": "ferrimagnetic"}, "notes_on_the_results": {"notes": ["The conductivity would be 3% higher without four-phonon scattering, and unchanged in the relaxation-time approximation.", "Our own correction for the longest sound waves, which phono3py's mesh samples poorly, gives 23% of the conductivity.", "The grains' walls are taken to scatter every phonon. The conductivity in grains includes 0.73 W/(m K) of tunnelling, which was calculated again with the walls' scattering added to the modes' widths.", "Tunnelling isn't calculated again for the mean values without four-phonon scattering and with one isotope of each element, but is held at 0.73 W/(m K).", "By the fitted force constants, the lowest optical mode at Γ is 125 cm⁻¹, with 82% of its kinetic energy on Fe (43% on Fe2 and 38% on Fe1) and 18% on O (10% on O2); and the lowest mode of the waves that double the cell, at X, is 83 cm⁻¹, moving the atoms mostly across the wavevector, with 71% of its kinetic energy on Fe (45% on Fe2 and 26% on Fe1) and 27% on O (20% on O2). A mode can be low because its atoms are heavy, so these shares needn't show which atom is held most loosely.", "A separate calculation of its harmonic spectrum, by frozen waves, found no imaginary mode at its own wavevectors."]}, "run_times": {"this_property": ["Drawing of randomly displaced supercells: 4 s on 4 vCPUs (Intel Xeon).", "r²SCAN+U single point, 30 runs (spin-polarised): from 40 s (224 atoms, 1 k-point) to 4.4 min (280 atoms, 4 k-points) on 16 vCPUs (Intel Xeon), summing to 55 min.", "PBEsol+U single point (56 atoms, 3×3×3 k-mesh, spin-polarised): 54 s on 4 vCPUs (Intel Xeon).", "PBEsol+U single point (56 atoms, 5×5×5 k-mesh, spin-polarised): 53 s on 16 vCPUs (Intel Xeon).", "PBEsol+U relaxation (56 atoms, 3×3×3 k-mesh, spin-polarised, 5 steps): 37 s on 16 vCPUs (Intel Xeon).", "PBEsol+U single point with band energies, 2 runs (56 atoms, 5×5×5 k-mesh, spin-polarised): 66 s (bands at 3 k-points) and 1.8 min (bands at 26 k-points) on 16 vCPUs (Intel Xeon).", "PBEsol+U DFPT permittivity and Born charges with their ground state (56 atoms, 32 k-points, further k-points of its own for the field's response, spin-polarised): 2.3 min on 16 vCPUs (Intel Xeon).", "phono3py and FourPhonon, phonon Boltzmann transport with three-phonon scattering and randomly sampled four-phonon processes, after a fit of force constants to given forces (56 atoms, 125 three-phonon q-points): 5.7 min on 16 vCPUs (AMD EPYC).", "Together these used 18 vCPU-hours."]}}